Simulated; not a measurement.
{"formula": "Fe2Pt", "space_group": "C2/m", "property": "electric field gradients and quadrupole couplings", "method": {"name": "r²SCAN", "program": "dft", "known_error": "These runs use the DFT code's usual PAW data, as the ground state did."}, "notes": ["The gradients are for atoms at rest. Vzz is the tensor's principal value of largest size. A site's number counts its element's sites in the structure's order.", "Spin–orbit coupling is left out, which can move the gradients at and beside Pt. In our tests it moved some heavy elements' by next to nothing, and Bi's in Bi₂Se₃ by over half.", "We haven't compared a gradient at Pt with measurement, so the known error doesn't cover it.", "The gradients are those of the magnetic state, whose order, uneven filling of the orbitals or slight distortion can give a site a gradient or an asymmetry that the structure's symmetry forbids. Where it makes a site's atoms differ, the largest is given.", "The remaining notes are on the crystal's structure and ground state.", "r²SCAN puts the magnetic metals Cr, Fe and Co too low in energy beside many of their compounds, so one that has been made can seem unstable, most of all where that element is among its competing phases.", "r²SCAN can give a metal moments that are too large, or that the real one lacks, and can choose the wrong order."], "caution": "Some of these results are doubtful; see the notes after them.", "values": {"sites": {"Fe1": {"Vzz_1e21_V_per_m2": 2.04, "asymmetry": 0.08}, "Fe2": {"Vzz_1e21_V_per_m2": 3.48, "asymmetry": 0.37}, "Fe3": {"Vzz_1e21_V_per_m2": -1.53, "asymmetry": 0.41}, "Pt": {"Vzz_1e21_V_per_m2": -3.7, "asymmetry": 0.73, "Vzz_axis": "at 44° to its shortest bond (to Fe)"}}}, "structure": {"cell": {"a": 8.516, "b": 3.638, "c": 5.445, "beta": 107.34}, "sites": [["Fe", "2a", 0, 0, 0], ["Fe", "2c", 0, 0, 0.5], ["Fe", "4i", 0.3348, 0, 0.1696], ["Pt", "4i", 0.3373, 0, 0.6778]], "relaxed_in": "r²SCAN", "starting_structure": "a calculated one from the Alexandria database"}, "ground_state": {"method": "r²SCAN", "program": "dft", "energy_above_hull_meV_per_atom": 43, "magnetic_order": "ferromagnetic"}, "notes_on_the_results": {"notes": ["By Löwdin's projections in the DFT code, Pt's d orbitals hold 9.08 electrons, and dxy + dx²−y² − (dxz + dyz)/2 − dz² is +0.02, with z along the axis of Vzz. These counts move charge from anions to cations, so they compare only between sites with like neighbours, and to about 0.03 electron. A positive imbalance makes Vzz more positive, but uneven p orbitals, which aren't counted, often outweigh it.", "The gradient at Pt is what is left of large parts that cancel.", "At Fe1, Fe2 and Fe3, a coarser mesh of k-points may change the gradient by up to a quarter, or by 0.04 × 10²¹ V/m² where it is small.", "The remaining notes are on the crystal's structure and ground state.", "Another structure of this formula, one from Alexandria in space group I4_1/amd, lies 9 meV per atom below the crystal."]}, "run_times": {"this_property": ["r²SCAN single point with electric field gradients (6 atoms, 4,992 k-points, spin-polarised): 1.8 min on 16 vCPUs (Intel Xeon).", "r²SCAN single point with electric field gradients on a coarser k-mesh as a check (6 atoms, 2,304 k-points, spin-polarised): 79 s on 16 vCPUs (Intel Xeon).", "r²SCAN single point (6 atoms, 1,323 k-points, spin-polarised): 41 s on 16 vCPUs (AMD EPYC).", "Together these used 61 vCPU-minutes."]}}